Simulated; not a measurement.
{"formula": "Mg2CoSn2", "space_group": "P2_1/m", "property": "relaxed structure and formation energy", "method": {"name": "r²SCAN", "program": "dft", "known_error": "On magnetic metals in our tests, it missed measured formation enthalpies by 0.08 eV per atom and volumes by 2% on average. Its competing phases and elements may have used any of our builds. Put on one zero, their energies agreed within 0.13 meV per atom in nine of ten, but about one magnetic run in fifty ended in another state."}, "notes": ["DFT took every step of the relaxation. No distortion of lower symmetry was looked for, except any that an order of spins or orbitals brings, so the crystal may be unstable against one.", "The values with spin–orbit coupling rest on a further run, with no atom moved and the spins started along c. All the others leave it out.", "The hull is built from a list of measured and predicted phases of these elements, in the same method. Most of those were relaxed by a learned potential and then loosely by DFT, which in a few left the potential's cell as it was.", "In our tests the cohesive energies of 22 transition metals missed by 0.4 eV per atom on average, and a compound carries its elements' errors in proportion.", "The states at the Fermi level are averaged over about 0.1 eV.", "A label such as Mg1 counts that element's sites, in the structure's order.", "The formation energy is relative to hcp Mg, ferromagnetic fcc Co (lower in r²SCAN than its usual form) and grey Sn.", "Our list of phases has no other structure of this formula, so none was compared.", "r²SCAN puts the magnetic metals Cr, Fe and Co too low in energy beside many of their compounds, so one that has been made can seem unstable, most of all where that element is among its competing phases. In our tests, the formation energies of CoSb, Co₂P, Zr₂Co, HfCo₂, FeGe, FeSi and Cr₃Si lay about 0.1 to 0.2 eV per atom above measured ones, but those of Pt's alloys with Cr or Fe (CrPt₃, FePt, FePt₃ and Fe₃Pt) lay about as far below. r²SCAN puts grey tin, the reference for Sn, about 0.1 eV per atom too far below white tin, the metal (against the real difference in Mehl et al., arXiv:2010.07168). So a metal's formation energy can be about 0.1 eV too high for each Sn atom, as our fit to measured intermetallics also finds, with a wide scatter. That changes its energy above the hull only where elemental Sn is a competing phase."], "caution": "Some of these results are doubtful; see the notes after them.", "structure": {"cell": {"a": 5.935, "b": 4.239, "c": 8.404, "beta": 95.86}, "sites": [["Mg", "2e", 0.1417, 0.25, 0.1275], ["Mg", "2e", 0.2511, 0.25, 0.6401], ["Co", "2e", 0.4775, 0.25, 0.3775], ["Sn", "2e", 0.6334, 0.25, 0.1049], ["Sn", "2e", 0.7576, 0.25, 0.6248]], "relaxed_in": "r²SCAN", "before_relaxation": {"source": "a guess, made by putting other elements into a known structure and scaling its cell", "space_group": "C2/m", "cell": {"a": 10.394, "b": 4.325, "c": 10.201, "beta": 117.84}, "sites": [["Mg", "4i", 0.0008, 0, 0.17], ["Mg", "4i", 0.1889, 0, 0.607], ["Co", "4i", 0.2776, 0, 0.1378], ["Sn", "4i", 0.3494, 0, 0.9343], ["Sn", "4i", 0.4854, 0, 0.6265]]}}, "values": {"formation_energy_eV_per_atom": -0.046, "energy_above_hull_meV_per_atom": 110, "cohesive_energy_eV_per_atom": 2.98, "band_gap_eV": 0.0, "states_at_fermi_level_per_eV_per_atom": 0.43, "unenhanced_sommerfeld_coefficient_mJ_per_K2_per_mol_of_atoms": 1.02, "density_g_per_cm3": 5.45, "volume_Å3_per_atom": 21.03, "magnetic_order": "antiferromagnetic", "kind_of_order_is_decided_in_this_method": true, "net_moment_μB_per_formula_unit": 0.0, "formation_energy_with_spin_orbit_eV_per_atom": -0.047, "band_gap_with_spin_orbit_eV": 0.0, "states_at_fermi_level_with_spin_orbit_per_eV_per_atom": 0.43, "dimensions_of_bonding": 3, "is_polar": false, "nearest_neighbours_Å": {"Co–Sn": 2.53, "Mg–Co": 2.68}, "neighbours": {"Mg1": "1 Co at 2.74 Å, 6 Sn at 2.94 to 3.26 Å and 2 Mg at 3.34 Å", "Mg2": "3 Co (2 at 2.68 and 1 at 2.70 Å) and 6 Sn at 2.92 to 3.07 Å", "Co": "4 Sn (1 at 2.53, 2 at 2.54 and 1 at 2.56 Å) and 4 Mg (2 at 2.68, 1 at 2.70 and 1 at 2.74 Å)", "Sn1": "1 Co at 2.56 Å, 6 Mg at 2.94 to 3.26 Å and 2 Sn at 3.09 Å", "Sn2": "3 Co (1 at 2.53 and 2 at 2.54 Å) and 6 Mg at 2.92 to 3.07 Å"}, "shortest_distances_of_other_pairs_Å": {"Co–Co": 2.95}, "lowest_mixture_of_other_formulas": [{"formula": "Mg2Sn", "space_group": "Fm-3m", "share_of_atoms": 0.6, "formation_energy_eV_per_atom": -0.26, "structure_is_from": "the Materials Project"}, {"formula": "Co", "share_of_atoms": 0.2}, {"formula": "Sn", "share_of_atoms": 0.2}], "energy_above_that_mixture_meV_per_atom": 110}, "notes_on_the_results": {"notes": ["The crystal's relaxation began in space group C2/m with 10 atoms in the primitive cell, and didn't keep that symmetry.", "Started from a learned potential's guess instead, DFT relaxes the crystal into another form, which isn't clearly lower.", "DFT often gives a metal weak moments that the real one lacks, so this one's may not be real.", "Against the structure on which the magnetic orders were first compared, the lowest one's relaxation strains the crystal by up to 27.2% and shifts atoms by up to 0.81 Å."]}, "run_times": {"relaxation_and_ground_state": ["The learned potential PET-OMat, first guess at the structure, which DFT may not use (10 atoms): 11 s on 4 vCPUs (AMD EPYC).", "r²SCAN single point, 8 runs (10 atoms): from 10 s (240 k-points, light settings) to 22 s (48 k-points, spin-polarised) on 4 vCPUs (AMD EPYC), summing to 2.3 min.", "r²SCAN single point, 58 runs: from 10 s (10 atoms, 240 k-points, spin-polarised, light settings) to 1.8 min (40 atoms, 120 k-points, spin-polarised) on 16 vCPUs (AMD EPYC), summing to 23 min.", "r²SCAN relaxation, 22 runs: from 14 s (10 atoms, 200 k-points, 5 steps) to 5.5 min (20 atoms, 96 k-points, spin-polarised, 29 steps) on 16 vCPUs (AMD EPYC), summing to 30 min.", "r²SCAN single point with band energies (20 atoms, 240 k-points, bands at 286 k-points, spin-polarised): 2.4 min on 16 vCPUs (AMD EPYC).", "r²SCAN single point with density of states (20 atoms, 45 k-points, 360-point k-mesh for the density of states, spin-polarised): 43 s on 16 vCPUs (AMD EPYC).", "r²SCAN+SOC single point with density of states (20 atoms, 45 k-points, 360-point k-mesh for the density of states): 3.6 min on 16 vCPUs (AMD EPYC).", "Together these used 16 vCPU-hours."]}}